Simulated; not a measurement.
{"formula": "ZrCuSiP", "space_group": "P4/nmm", "property": "dilute substitutional solute", "of": {"solute": "Sb"}, "method": {"name": "r²SCAN supercell, relaxed in a fixed cell and corrected for its strain", "program": "our DFT code", "known_error": "In pure non-magnetic metals, plain r²SCAN missed 22 measured heats of solution by 0.13 eV on average and up to 0.5, 32 changes of volume by 0.6 Å³ and up to 3.8, with transition metals' the worst, and 18 bindings with a vacancy by 0.07 eV and up to 0.2, and all three heats at saturation were 0.3 to 0.7 eV too high; no compound was checked."}, "notes": ["One atom of Sb took the place of one of Si or P or Zr or Cu in a supercell of 64 atoms that repeats every 10.1 Å, and the atoms were relaxed in the fixed cell. Each of four unlike sites was calculated."], "caution": "Some of these results are doubtful; see the notes after them.", "values": {"replaces": "Si", "heat_of_solution_from_its_element_eV": 1.02, "chemical_potential_of_the_replaced_atom_for_that_heat_from_its_element_eV": 0.0, "heat_of_solution_at_saturation_eV": 1.02, "change_of_volume_Å3_per_solute_atom": 9.6}, "structure": {"origin_choice": 2, "cell": {"a": 3.578, "c": 9.511}, "sites": [["Zr", "2c", 0.25, 0.25, 0.2713], ["Cu", "2a", 0.75, 0.25, 0], ["Si", "2b", 0.75, 0.25, 0.5], ["P", "2c", 0.25, 0.25, 0.831]], "relaxed_in": "r²SCAN", "starting_structure": "a calculated one from the Materials Project"}, "ground_state": {"method": "r²SCAN", "program": "our DFT code", "energy_above_hull_meV_per_atom": 18, "magnetic_order": "none"}, "repeats": [{"of": "a solute", "report": ["Sb as a solute, by VASP in r²SCAN, with the atoms where our DFT code left them, and our DFT code's values in brackets: its heat of solution is 1.01 eV (1.02), its heat at saturation is 1.01 eV (1.02) and it changes the volume by 9.3 Å³ (9.6).", "Only the sites that gave those values were repeated. The repeat keeps the first calculation's atoms and supercell, so it doesn't show whether a lower form was missed, or test the supercell's size. It takes the first calculation's corrections for finer k-points and for the cell's swelling, its bulk modulus, and its chemical potentials as counted from the elements."], "run_times": {"this_calculation": ["Our DFT code, r²SCAN single point (8 atoms, 128 k-points): 4 s on 4 vCPUs (AMD EPYC)."]}}], "notes_on_the_results": {"notes": ["Its heat of solution on Si is 1.02 eV, counted from rhombohedral Sb (space group R-3m). That is for the growth of the host that favours the solute most, with a chemical potential, counted from the element at 0 K, of 0.00 eV for Si, in equilibrium with elemental Si. The heat would be 1.10 eV on P, 2.81 eV on Zr and 4.47 eV on Cu, in the growth that favours each. So those differences needn't be site preferences. The Sb prefers the site of Si to that of P by 0.33 eV where the host is grown poorest in Si or Zr or Cu, and the site of Si to that of P by 0.08 eV where it is poorest in P. None of the compounds of Sb that were calculated would form first in that growth, so the heat at saturation is the same. The higher the heat at saturation, the less dissolves.", "With the Sb on Si, relaxing moves the nearest atoms: 4 Si by 0.12 Å outwards; 4 Zr by 0.06 Å outwards. The Sb stays on the site, and as nearest neighbours has 4 Si at 2.65 Å and 4 Zr at 2.88 Å. By the cell's stress and the host's bulk modulus, each atom of Sb would swell the crystal by 9.6 Å³, or 63% of a mean atom's volume. For the fixed cell's strain, 0.03 eV has been taken off its energy there. For a large misfit, larger cells changed the heats by up to 0.2 eV in our three tests, and may change them by more. This state has no moments, and no run started with one on the solute.", "On P the Sb would change the volume by +12.2 Å³, and has 4 Cu at 2.57 Å and 4 Zr at 2.80 Å. On Zr it would change the volume by +11.0 Å³, and has 4 Si at 2.70 Å, 4 P at 2.93 Å and 4 Cu at 3.42 Å. On Cu it would change the volume by +16.5 Å³, and has 4 Cu at 2.61 Å and 4 P at 2.70 Å.", "No site between the atoms was calculated. Each cell was relaxed again after the Sb had been pushed 0.3 Å off its place, so that no symmetry could hold it. That gained no more than 0.02 eV. A lower form may still have been missed. Zero-point motion and the entropy of vibrations are left out."]}, "run_times": {"this_property": ["Our DFT code, r²SCAN single point, 3 runs (8 atoms, 1,176 k-points): 15 to 17 s each on 4 vCPUs (AMD EPYC), summing to 47 s.", "Our DFT code, r²SCAN single point, 8 runs (64 atoms): from 25 s (16 k-points, spin-polarised) to 79 s (147 k-points) on 16 vCPUs (AMD EPYC), summing to 6.1 min.", "Our DFT code, r²SCAN relaxation in a fixed cell, 12 runs (64 atoms, 16 k-points): from 13 s (4 steps) to 54 s (5 steps) on 16 vCPUs (AMD EPYC), summing to 6.5 min.", "Its runs, timed or not, include those on the perfect crystal, but not any shared ones behind its elements' energies and its competing phases."]}}